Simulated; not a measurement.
{"formula": "Co2MnSn", "space_group": "Fm-3m", "property": "relaxed structure and ground state", "method": {"name": "r²SCANh", "program": "dft", "in_general": "The crystal is relaxed with density functional theory in a plane-wave PAW code, using r²SCANh, a hybrid of r²SCAN with a tenth of exact exchange, with spin. DFT starts from a learned potential's guess (PET-MAD or PET-OMat) where that lies near the starting structure, and from the starting structure too where the guess goes far. A few collinear magnetic orders are tried wherever a moment survives, and the relaxation keeps the starting symmetry unless such an order lowers it. All this is at 0 K, for perfectly ordered crystals, without zero-point energy, spin–orbit coupling, a Hubbard U or long-range dispersion forces. Here r²SCAN relaxes each crystal first and searches its magnetic orders. r²SCANh then relaxes it again on a coarser k-mesh, and its energy is corrected to the usual mesh by the change that r²SCAN shows between the two. That leaves an error of about 2 meV per atom in an insulator, and up to 20 in a metal. Where both functionals give a crystal no moments and a gap of over 0.15 eV, and r²SCAN shows that the coarser mesh displaces its structure, that is corrected in the same way.", "caveats": ["In a magnetic alloy or element, r²SCANh has several states of the d orbitals, and one of lower symmetry may lie below this one. In our tests in HSE06 one did in four of eight such metals, by 0.04 to 0.21 eV per atom. Opposed spins can themselves lower the symmetry and reach such a state, so the difference between the two orders may be off by as much.", "The hcp Co that was compared keeps the crystal's symmetry. In our tests in HSE06, a state of its d orbitals with lower symmetry lay up to 0.11 eV per atom below that, though still above fcc Co."]}, "notes": ["In a magnetic alloy or element, r²SCANh has several states of the d orbitals, and one of lower symmetry may lie below this one. In our tests in HSE06 one did in four of eight such metals, by 0.04 to 0.21 eV per atom. Opposed spins can themselves lower the symmetry and reach such a state, so the difference between the two orders may be off by as much.", "r²SCANh began from r²SCAN's result, and ran on a coarser k-mesh. Its energy is corrected to the usual mesh by the change that r²SCAN shows between the two, which in a metal leaves it uncertain by 5 to 20 meV per atom.", "The hcp Co that was compared keeps the crystal's symmetry. In our tests in HSE06, a state of its d orbitals with lower symmetry lay up to 0.11 eV per atom below that, though still above fcc Co."], "structure": {"cell": {"a": 6.088}, "sites": [["Co", "8c", 0.25, 0.25, 0.25], ["Mn", "4a", 0, 0, 0], ["Sn", "4b", 0.5, 0.5, 0.5]], "relaxed_in": "r²SCANh", "starting_structure": "a measured one from the Crystallography Open Database", "before_relaxation": {"space_group": "Fm-3m", "cell": {"a": 6.01}, "sites": [["Co", "8c", 0.25, 0.25, 0.25], ["Mn", "4a", 0, 0, 0], ["Sn", "4b", 0.5, 0.5, 0.5]]}}, "values": {"volume_Å3_per_atom": 14.1, "density_g_per_cm3": 8.58, "formation_energy_eV_per_atom": -0.088, "band_gap_eV": 0.0, "magnetic_order": "antiferromagnetic", "net_spin_moment_μB_per_formula_unit": 0.0, "largest_atomic_spin_moment_μB": 3.91}, "measured": ["Measured at an unlisted temperature: a = 6.010 Å (Monatshefte für Chemie 107, 977, 1976; COD 1525316). The relaxed volume is 3.9% larger."], "notes_on_the_results": {"notes": ["Relaxed Co₂MnSn: space group Fm-3m, 4 atoms in the primitive cell, 14.10 Å³ per atom, 8.58 g/cm³", "Neighbours: Co has 4 Sn at 2.64 Å, 4 Mn at 2.64 Å and 6 Co at 3.04 Å. Mn has 8 Co at 2.64 Å and 6 Sn at 3.04 Å. Sn has 8 Co at 2.64 Å and 6 Mn at 3.04 Å.", "Formation energy: −0.088 eV per atom, from ferromagnetic fcc Co (space group Fm-3m; r²SCANh puts this form 136 meV per atom lower than hcp Co), antiferromagnetic δ-Mn (space group Im-3m, not its usual form) and grey Sn (space group Fd-3m).", "Magnetism: undecided, since r²SCANh can't rank its best parallel and opposed orders. The results here are for the one that is antiferromagnetic, with no net moment. Spins are opposed in 1/4 of the Co–Mn pairs at 2.64 Å and in half of the Co–Co pairs at 3.04 Å. The moments within atomic spheres, whose radii are about 0.4 of each atom's shortest bond and so grow with it, are Co ±1.64, Mn ±3.91 μB. r²SCAN searched the magnetic orders from eight collinear starts, and its best with opposed spins was then relaxed in r²SCANh, as were parallel spins. In r²SCANh it lies 2.7 meV per Co or Mn atom below them, give or take 27 on these k-meshes, which is too little to rank them. The order that can't be ranked against this one has a net moment. In r²SCAN itself, the best order with opposed spins lies 103 meV per Co or Mn atom above parallel spins.", "This order strains the crystal by up to 0.5%, which is averaged out in the structure above.", "r²SCAN had relaxed the crystal to 13.17 Å³ per atom.", "Band gap (r²SCANh): none, so it is a metal."]}, "run_times": {"this_calculation": ["r²SCAN single point, 13 runs (spin-polarised): from 8 s to 1.8 min (both of those: 8 atoms, 432 k-points, light settings) on 4 vCPUs, summing to 5.6 min.", "r²SCAN single point, 3 runs (spin-polarised): from 10 s (16 atoms, 216 k-points, light settings) to 21 s (16 atoms, 400 k-points) on 16 vCPUs (AMD EPYC), summing to 43 s.", "r²SCAN relaxation (4 atoms, 9×9×9 k-mesh, spin-polarised, 3 steps): 25 s on 4 vCPUs (Intel Xeon).", "r²SCAN relaxation, 4 runs (spin-polarised): from 15 s (8 atoms, 392 k-points, 5 steps) to 1.9 min (16 atoms, 200 k-points, 8 steps) on 16 vCPUs, summing to 3.9 min.", "r²SCANh single point, 6 runs (spin-polarised): from 51 s (4 atoms, 8×8×8 k-mesh) to 4.3 min (8 atoms, 256 k-points) on 16 vCPUs, summing to 13 min.", "r²SCANh relaxation, 2 runs (spin-polarised): 4.2 min (4 atoms, 8×8×8 k-mesh, 5 steps) and 7.9 min (8 atoms, 256 k-points, 4 steps) on 16 vCPUs.", "Together these used 8.3 vCPU-hours."]}}